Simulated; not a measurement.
{"formula": "Na2PtCl2F4", "space_group": "C2/m", "property": "spin–orbit splittings at the band edges", "method": {"name": "r²SCAN with spin–orbit coupling", "program": "dft", "known_error": "In our tests on 11 semiconductors with no atom heavier than tellurium, r²SCAN's split-off energies were typically 5% under the measured ones (in Carrier and Wei, arXiv:cond-mat/0403409), while its gaps are usually too narrow, and its spin splittings have had only one test against measurement (Sakano et al., arXiv:1205.3005)."}, "notes": ["The bands, and so the gap, were made self-consistent with spin–orbit coupling, with no atom moved.", "The crystal has an inversion, which with time reversal keeps every level twofold, so no band's spins are split.", "Coordinates of k are in the reciprocal axes of the conventional cell.", "The remaining notes are on the crystal's structure and ground state.", "In our tests on compounds of Rh, Ir, Pd, Pt or Au with oxygen or a halogen, the gap in r²SCAN was typically 30 to 50% narrower than HSE06's, which may itself be too wide."], "structure": {"cell": {"a": 10.523, "b": 5.574, "c": 6.57, "beta": 111.15}, "sites": [["Na", "4i", 0.2628, 0, 0.8305], ["Pt", "2a", 0, 0, 0], ["Cl", "4i", 0.1775, 0, 0.3328], ["F", "8j", 0.1015, 0.2395, 0.9034]], "relaxed_in": "r²SCAN", "starting_structure": "a calculated one from the Alexandria database"}, "values": {"r²SCAN_gap_without_the_coupling_eV": 2.52, "r²SCAN_gap_with_the_coupling_eV": 2.46, "valence_top_at": "near k = (0.83, 0, 0.08)", "conduction_bottom_at": "zone-boundary point k = (0, 0, 0.5)", "valence_spin_splitting_meV": 0, "valence_spin_splitting_coefficient_α_eV_Å": 0, "conduction_spin_splitting_meV": 0, "conduction_spin_splitting_coefficient_α_eV_Å": 0}, "ground_state": {"method": "r²SCAN", "program": "dft", "energy_above_hull_meV_per_atom": 46, "magnetic_order": "none"}, "notes_on_the_results": {"notes": ["Without the coupling, neither edge is a threefold level that lies clear of the other bands, so no split-off energy is given."]}, "run_times": {"this_property": ["r²SCAN+SOC single point with band energies (9 atoms, 48 k-points, with a search for the band edges over many further k-points): 12 s on 16 vCPUs (Intel Xeon)."]}}